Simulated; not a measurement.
{"formula": "Pb4SiO4Br4", "space_group": "P2_1/c", "property": "orbital make-up of the electronic states", "method": {"name": "r²SCAN, with Löwdin's projections of the states", "program": "our DFT code", "known_error": "In our tests on 61 crystals, our DFT code and VASP agreed within 0.05 eV on a centre and 1 point on a share nine times in ten, but another choice of orbitals often changes a share by 10 to 60% of itself, and typically moves a centre by 0.1 eV, or by 0.3 for an early metal's d and 0.7 for a metal's p."}, "notes": ["Our DFT code projects the states on free atoms' orbitals, made orthogonal by Löwdin's method, and our own script averages over energy, so counts and shares are approximate.", "A shell's centre is the mean energy of the middle 80% of its filled states, over all its element's atoms, and its marks are the means around their 10% and 90% points. Its count includes its share of the bonds, so a formally empty shell has one too.", "What a shell has below the lowest energy that is counted, as in the 2s bands of N, O and F, is left out, so its count can be short.", "Energies are from the valence-band top, and states are counted down to −12 eV, or −17 for Pb 6s. A shell may have gaps between its marks, so its centre is a mean and needn't be a level. Weight in a distant band can pull a mark far out, and the centre too.", "The shares of the highest filled and the lowest empty state are means over any states that are degenerate with them. Those within 0.3 eV can differ, since a flatter band nearby can outweigh that state.", "The rest of the states lies in shells that aren't named, such as most elements' outer s, or in no orbital, as between the atoms.", "These states are calculated without spin–orbit coupling, which would split Br 4p and Pb 6p.", "The remaining notes are on the crystal's structure and ground state.", "The gap in r²SCAN is typically 20 to 30% too narrow, by our tests.", "With spin–orbit coupling a gap in r²SCAN is usually too narrow, so it needn't be nearer the real one than the gap without."], "caution": "The crystal's structure or ground state is in some doubt; see the notes after the results.", "values": {"filled_shells": {"Pb 6s": {"electrons_per_atom": 1.9, "centre_eV": -5.73, "lower_mark_eV": -7.4, "upper_mark_eV": -0.6}, "Pb 6p": {"electrons_per_atom": 1.0, "centre_eV": -2.43, "lower_mark_eV": -4.2, "upper_mark_eV": -0.9}, "Si 3p": {"electrons_per_atom": 0.9, "centre_eV": -4.1, "lower_mark_eV": -6.1, "upper_mark_eV": -2.5}, "O 2p": {"electrons_per_atom": 5.0, "centre_eV": -2.61, "lower_mark_eV": -5.9, "upper_mark_eV": -0.8}, "Br 4p": {"electrons_per_atom": 5.4, "centre_eV": -1.22, "lower_mark_eV": -2.8, "upper_mark_eV": -0.3}}, "shares_within_0.3_eV_of_the_valence_band_top_percent": {"Br 4p": 65, "O 2p": 17, "Pb 6s": 14, "Pb 6p": 3, "the rest": 1}, "shares_within_0.3_eV_of_the_conduction_band_bottom_percent": {"Pb 6p": 82, "Br 4p": 5, "O 2p": 3, "the rest": 10}, "shares_of_the_highest_filled_state_percent": {"Br 4p": 59, "O 2p": 20, "Pb 6s": 17, "Pb 6p": 3, "the rest": 1}, "shares_of_the_lowest_empty_state_percent": {"Pb 6p": 83, "Br 4p": 3, "O 2p": 3, "the rest": 10}}, "structure": {"cell": {"a": 9.084, "b": 16.355, "c": 8.449, "beta": 92.17}, "sites": [["Pb", "4e", 0.0596, 0.2021, 0.0119], ["Pb", "4e", 0.1494, 0.0341, 0.3565], ["Pb", "4e", 0.3314, 0.5179, 0.3026], ["Pb", "4e", 0.3803, 0.743, 0.9221], ["Si", "4e", 0.1304, 0.6501, 0.1418], ["O", "4e", 0.0231, 0.1724, 0.2746], ["O", "4e", 0.122, 0.5518, 0.1004], ["O", "4e", 0.1446, 0.709, 0.9875], ["O", "4e", 0.2785, 0.6588, 0.2577], ["Br", "2a", 0, 0, 0], ["Br", "2d", 0.5, 0, 0.5], ["Br", "4e", 0.2226, 0.1522, 0.6337], ["Br", "4e", 0.3144, 0.6225, 0.6599], ["Br", "4e", 0.3726, 0.1123, 0.1169]], "relaxed_in": "r²SCAN", "starting_structure": "a measured one from the Crystallography Open Database"}, "ground_state": {"method": "r²SCAN", "program": "our DFT code", "energy_above_hull_meV_per_atom": 0, "magnetic_order": "none"}, "notes_on_the_results": {"notes": ["The remaining notes are on the crystal's structure and ground state.", "The ground state's band edges weren't searched for again with spin–orbit coupling, so its gap with that may be too wide."]}, "run_times": {"this_property": ["Our DFT code, r²SCAN single point with density of states (52 atoms, 3×3×3 k-mesh, 168-point k-mesh for the density of states): 6.0 min on 16 vCPUs (AMD EPYC)."]}}